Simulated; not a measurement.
{"film": "amorphous In–Ga–Zn oxide (In:Ga:Zn = 1:3:6)", "defect": "an oxygen vacancy", "method": "Plane-wave PAW DFT in VASP 6.6.1, with the potentials In_d, Ga_d_GW, Zn, O and H, at 450 eV, in a periodic amorphous cell of about 72 metal atoms, made self-consistent at the one k-point (¼, ¼, ¼). Each run begins with a rough one in PBEsol, which in a charged cell gives a BRMIX warning, as it starts from neutral atoms. Every run is a single point at a structure that r²SCAN relaxed in our DFT code, in a cell that a learned potential had quenched. A defect's structure is a minimum from a search about one site. It needn't be the lowest there, nor its charge the stable one. The cell has one defect for about 100 O, and a uniform background cancels any charge. Its O are matched to the perfect film's by the least movement, which also names any vacant site, and a distance from the defect is from the nearest of that site and its H. r²SCAN and LAK are meta-GGAs, and HSE06 is a screened hybrid. A shift is a core electron's binding energy, as XPS sees it, less its element's mean in the perfect cell. An initial-state shift has no hole, and is that of the depth of r²SCAN's 1s level, for the metals too. A shift with the hole comes from the cost in total energy of taking an electron from one atom's O 1s, In 3d, Ga 2p or Zn 2p shell and out of the cell, while the valence electrons relax, without spin, and the atoms and the other core electrons are held. That cost less the 1s level's depth is set against its mean over eight O, or two atoms of that metal, drawn at random from the perfect cell, and the difference is added to the initial-state shift. A defect's cell is aligned with the perfect one on the levels of the half of the atoms that lie furthest from the defect. The atoms described are any hydroxyl's O, the nearest metal to any H on metal and, where electrons are trapped, the nearby metal or pair of metals whose spheres gain most s electrons in r²SCAN. Beside an H, those must also match the metals that hold the electrons in our DFT code. If that leaves no O or no metal, the most changed one is added, which is that within 4 Å whose 1s level the defect moves most, up or down. In, Ga and Zn count as bonded to O within 2.65, 2.35 and 2.5 Å, and to H within 2.45, 2.2 and 2.25, and H to O within 1.3.", "film's_making": "The film is modelled by 8 cubic, periodic and stoichiometric cells of 154 atoms, with no surface and no hydrogen of their own. A learned potential cooled each from a melt, at 10 K/ps from 1,900 to 700 K, at no pressure. r²SCAN relaxed the cells to zero pressure, though a cube keeps a shear stress of about 1 GPa, and aged them: it put a vacancy (neutral, and +2) or a proton at each O, or a hydride beside each metal atom, relaxed, undid that and relaxed again, and kept any form that was over 0.04 eV lower with no O–O or metal–metal bond. A wider search can still find lower ones. A sputtered or ALD film isn't made so, and its structure may differ.", "known_errors": "An initial-state shift can have the wrong sign beside a defect: in our first 450 or so defects, r²SCAN's hole added 0.4 to 1.0 eV at a hydroxyl, and took 0.3 to 1.0 eV from a metal with trapped electrons, 0.2 ± 0.1 from a hydride's metal and 0.1 ± 0.2 from an O beside a vacancy. Beside a charged defect that was alone, with no free carriers, the shifts would be roughly 0.2 eV higher for each positive charge and lower for each negative one, which can be 100% of them, and that isn't added. The few drawn atoms leave the zero of the shifts with a hole unsure by about 0.04 eV, or 8% of a shift of 0.5 eV. In five defects' cells, a cutoff of 600 eV or four k-points moved r²SCAN's shifts by at most 0.01 eV, or 2% of their mean size. Between gases, such shifts were within about 5% of those of PySCF with all electrons, though each metal had only two or three gases. No larger cell was tried, and no second code has repeated a film.", "lab_check": "Against hydroxyls' measured O 1s shifts in eight crystalline hydroxides and oxyhydroxides, r²SCAN's were 14% (0.16 eV) off on average, mostly too small, which passes our bar of 25%. LAK's and HSE06's were 12% off. In amorphous InGaZnO₄, ZnGa₂O₄ and ZnAl₂O₄, seven separations of O 1s from a metal's line, less the same in that metal's own oxide, were 92% (0.23 eV) off in r²SCAN, which misses that bar, though the sources themselves scatter by 0.1 to 0.3 eV. The shifts of metal–metal bonds in GaSe and InSe had the right sign and were 33% too small, but are too few for a test. No shift at a vacancy or a hydride was checked.", "series": "XPS shifts: oxygen vacancies in amorphous In–Ga–Zn oxide (In:Ga:Zn = 1:3:6)", "cell": {"name": "cell 4, site 108", "atoms_with_no_defect": "In7 Ga21 Zn42 O84", "side_Å": 12.47, "film's_density_g/cm³": 5.44}, "charge": "0", "metals_about_the_vacant_site_in_the_perfect_film": "InGa2Zn", "atoms_within_4_Å_of_the_defect_or_described_below,_by_their_numbers_in_this_cell,_xyz_in_Å": "the vacant site: 0.00 0.00 0.00; Ga 20: 0.55 -1.51 -0.17; Ga 12: 0.36 0.63 -1.51; Zn 37: -1.77 0.11 0.21; O 126: 0.39 2.36 -0.95; O 97: 2.54 1.19 0.21; In 0: 1.20 2.10 1.44; O 73: -0.30 -2.60 1.10; O 93: -0.04 -2.44 -1.70; O 103: 2.45 -1.67 -0.34; O 147: -1.10 0.13 -2.79; O 135: -2.51 -1.52 -0.65; O 82: -2.43 1.62 -0.83; O 124: -2.41 0.59 1.92; Ga 21: -1.55 -1.59 -2.27; O 114: 1.61 0.17 -2.79; O 122: 0.61 1.00 3.08; Zn 32: -1.12 0.27 3.27; Zn 35: -1.27 3.29 -0.39; Zn 57: 3.46 -0.44 0.82; Zn 54: -2.07 -3.27 0.20; O 139: -0.30 3.54 1.60", "about_this_form": ["A wider search in r²SCAN has since found a lower form at this site and charge."], "atoms": [{"line": "O 1s of atom 97", "is": "the most changed O within 4 Å", "neighbours_(and_how_many_O_each_metal_has)": "Zn at 1.97 Å (4 O), Zn at 2.00 Å (4 O), In at 2.03 Å (5 O)", "from_the_defect_Å": 2.81, "in_the_perfect_film": "Zn at 1.95 Å (4 O), Zn at 1.97 Å (4 O), In at 2.03 Å (6 O)", "moved_from_there_Å": 0.22, "initial-state_shift_in_r²SCAN_eV": -0.36, "of_which_the_change_from_the_perfect_film_eV": 0.25, "shift_with_the_hole_eV": {"r²SCAN": -0.69, "LAK": -0.71, "HSE06": -0.7}}, {"line": "Ga 2p of atom 20", "is": "a metal with a share of the trapped electrons", "neighbours": "O at 1.88, 1.88 and 1.91 Å; nearest metal Ga at 2.53 Å", "from_the_defect_Å": 1.62, "in_the_perfect_film": "O at 1.84, 1.87, 1.87 and 1.87 Å; nearest metal Ga at 3.02 Å", "moved_from_there_Å": 0.28, "s_electrons_gained_in_r²SCAN": 0.08, "initial-state_shift_in_r²SCAN_eV": 0.59, "of_which_the_change_from_the_perfect_film_eV": 0.16, "shift_with_the_hole_eV": {"r²SCAN": 0.1, "LAK": 0.09, "HSE06": 0.14}}, {"line": "Ga 2p of atom 12", "is": "a metal with a share of the trapped electrons", "neighbours": "O at 1.82, 1.85 and 2.00 Å; nearest metal Ga at 2.53 Å", "from_the_defect_Å": 1.67, "in_the_perfect_film": "O at 1.81, 1.82, 1.90 and 1.92 Å; nearest metal Zn at 2.83 Å", "moved_from_there_Å": 0.32, "s_electrons_gained_in_r²SCAN": 0.05, "initial-state_shift_in_r²SCAN_eV": 0.35, "of_which_the_change_from_the_perfect_film_eV": 0.23, "shift_with_the_hole_eV": {"r²SCAN": -0.12, "LAK": -0.15, "HSE06": -0.12}}], "other_atoms_within_4_Å": {"columns": "the atom (and its neighbours), its distance from the defect in Å, its initial-state shift in r²SCAN, and the change in that from the perfect film, in eV", "rows": ["Zn 37 (3 O, was 4 O) 1.78 0.81 0.69", "O 126 (InGaZn2) 2.57 -0.20 -0.05", "In 0 (5 O, was 6 O) 2.82 0.30 0.09", "O 73 (GaZn3) 2.84 0.59 -0.05", "O 93 (Ga2Zn) 2.98 -0.09 -0.02", "O 103 (In2GaZn) 2.98 0.69 0.02", "O 147 (Ga2Zn2) 3.00 0.33 0.02", "O 135 (InGaZn2) 3.00 0.70 -0.06", "O 82 (Zn4) 3.04 -0.04 -0.01", "O 124 (GaZn2) 3.14 -0.01 0.00", "Ga 21 (4 O) 3.18 0.21 0.00", "O 114 (InGaZn) 3.23 -0.20 0.10", "O 122 (InZn2) 3.30 -0.39 0.05", "Zn 32 (4 O) 3.47 -0.23 -0.03", "Zn 35 (5 O) 3.55 -0.48 -0.06", "Zn 57 (4 O) 3.59 0.59 0.36", "Zn 54 (4 O) 3.88 0.32 -0.14", "O 139 (InGaZn2) 3.90 0.39 -0.07"]}, "initial-state_shifts_in_r²SCAN_of_the_cell's_83_O": {"mean_change_from_the_perfect_film_of_the_12_within_4_Å_eV": 0.01, "greatest_eV": {"here": 0.89, "at_the_same_sites_in_the_perfect_film": 0.88}, "number_over_+0.8_eV": {"here": 1, "at_the_same_sites_in_the_perfect_film": 1}}, "mean_seconds_for_one_hole_on_16_vCPUs,_with_the_last_two_starting_from_r²SCAN's_orbitals": {"the start in PBEsol": 218, "r²SCAN": 273, "LAK": 374, "HSE06": 2512}, "run_times": ["r²SCAN ground state, with core levels and field gradients, in VASP, 2 runs (153 to 154 atoms): 312 to 477 s each on 16 vCPUs (AMD EPYC, Intel Xeon).", "single points with a core hole in r²SCAN, then LAK, then HSE06, in VASP, 3 runs (153 atoms): 3,157 to 3,506 s each on 16 vCPUs (AMD EPYC, Intel Xeon).", "LAK ground state, with core levels and field gradients, in VASP (153 atoms): 527 s on 16 vCPUs (Intel Xeon).", "HSE06 ground state, with core levels and field gradients, in VASP (153 atoms): 3,537 s on 16 vCPUs (AMD EPYC)."]}